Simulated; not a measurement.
{"formula": "Tb3NTe3", "space_group": "P2_1/c", "property": "refractive index and optical absorption", "method": {"name": "r²SCAN+rVV10 by independent particles, moved to HSE06's gap, without excitons, local fields, phonons or spin–orbit coupling", "program": "our DFT code", "known_error": "We have no test with 4f electrons held in the core, and in our tests on 54 other crystals with direct gaps over 1.2 eV, it missed the refractive index measured below the gap by 3% on average."}, "notes": ["If p, d or f levels of Te form a band edge, spin–orbit coupling mixes them, which can brighten a weak or forbidden transition, though not one that parity forbids, and can shrink the spread between polarisations. The 4f electrons of Tb are held in the core, so every transition from or to them is missing, and the real crystal can absorb light below these onsets.", "The onsets share the error of HSE06's gap. In our tests on six semiconductors with 4f electrons in the core, HSE06's gap was narrower than the measured one, mostly an edge of absorption, by 0.35 eV on average and by up to 0.6.", "The remaining notes are on the crystal's structure and ground state.", "Tb is calculated as trivalent, with its 4f electrons held in the core, so their moment and levels are left out. Its PAW file is pslibrary's, regenerated with an added f projector that was set by agreement with VASP.", "The gap in r²SCAN+rVV10 is typically 20 to 30% too narrow, by our tests.", "With spin–orbit coupling a gap in r²SCAN+rVV10 is usually too narrow, so it needn't be nearer the real one than the gap without.", "The ground state's values with spin–orbit coupling are our DFT code's without it, plus the changes that VASP finds in r²SCAN, since our DFT code can't add it with our PAW files that hold 4f electrons in the core."], "caution": "Some of these results are doubtful; see the notes after them.", "values": {"refractive_index_at_long_wavelengths": 2.9, "electronic_permittivity": 8.39, "refractive_index_at_589_nm": 3.52, "refractive_index_at_589_nm_by_polarisation": {"along b": 3.24, "at 5° from c": 3.5, "nearly perpendicular to the bc plane": 3.82}, "birefringence_at_long_wavelengths": 0.164, "birefringence_at_589_nm": 0.585, "abbe_number": null, "onset_of_direct_absorption_at_1_per_μm_eV": 2.08, "onset_above_band_gap_eV": 0.36, "onset_of_direct_absorption_at_10_per_μm_eV": 2.42, "direct_absorption_at_589_nm_per_μm": 2.2, "efficiency_of_an_ideal_solar_cell_0.5_μm_thick_by_direct_absorption_percent": 18.3}, "structure": {"cell": {"a": 8.1, "b": 11.951, "c": 8.635, "beta": 109.14}, "sites": [["Tb", "4e", 0.1023, 0.0228, 0.3605], ["Tb", "4e", 0.2683, 0.709, 0.1574], ["Tb", "4e", 0.3405, 0.0893, 0.7954], ["N", "4e", 0.1735, 0.5344, 0.1238], ["Te", "4e", 0.0075, 0.2339, 0.6863], ["Te", "4e", 0.2744, 0.5204, 0.583], ["Te", "4e", 0.4536, 0.189, 0.5152]], "relaxed_in": "r²SCAN+rVV10", "starting_structure": "a calculated one from the Materials Project"}, "ground_state": {"method": "r²SCAN+rVV10", "program": "our DFT code", "energy_above_hull_meV_per_atom": 0, "magnetic_order_without_4f_moments": "none"}, "notes_on_the_results": {"notes": ["Every transition is moved up by 0.36 eV, which makes the least direct gap 1.73 eV, as in HSE06. That is also its band gap, to within 0.02 eV.", "The transition across r²SCAN+rVV10's least direct gap, at Γ, is forbidden or nearly so: its Kane energy 2|p|²/m is under 0.01 eV. The first transition at that point whose mean Kane energy is 1 eV or more lies 0.62 eV higher.", "Direct absorption that is under 1 per μm, but can still matter in a thick piece, begins at the least direct gap of 1.73 eV.", "Some polarisation reaches 1 per μm at 2.04 eV, and at 2.20 eV all of them do, a spread of 0.17 eV. The first polarisation lies at 32° from a and the last at 3° from c, 75° apart.", "Up to 9 eV, the mean ε₂, smoothed by 0.1 eV, has a peak of 10 at 4.8 eV.", "Light of 589 nm lies above the direct gap, so the index there is the real part of a complex one, which we haven't tested and which can change fast with the wavelength. The mean index rises by 0.4255 from 656 to 486 nm, for an Abbe number of 5.9, which doesn't count, since the crystal absorbs at or near those wavelengths.", "Sunlight (AM1.5G) offers 22.0 mA/cm² above the band gap of 1.72 eV, of which a film 500 nm thick on a mirror, with no reflection at its front, absorbs 14.2. With only the radiative loss of a perfect absorber with that gap, a film's efficiency would be 18.3%.", "Spin–orbit coupling, which is left out, narrows the least direct gap by an estimated 0.17 eV, and may move the onsets by as much. The absorption at 589 nm could then be much stronger.", "The remaining notes are on the crystal's structure and ground state.", "Learned potentials relaxed some other structures of this formula and put them higher, and DFT didn't calculate them, so one may still be lower.", "The ground state's band edges weren't searched for again with spin–orbit coupling, so its gap with that may be too wide."]}, "run_times": {"this_property": ["Our DFT code, HSE06 single point with band energies (28 atoms, 12 k-points, bands at 5 k-points): 9.2 min on 32 vCPUs (AMD EPYC).", "Our DFT code, r²SCAN+rVV10 single point with independent-particle optics (28 atoms, 24 k-points, 372 bands, k·p interpolation between the k-points): 94 s on 16 vCPUs (AMD EPYC).", "Our DFT code, r²SCAN+rVV10 single point with independent-particle optics (28 atoms, 24 k-points, 1 k-point for the optics, 103 empty bands): 43 s on 16 vCPUs (AMD EPYC).", "Together these used 5.5 vCPU-hours."]}}